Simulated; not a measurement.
{"formula": "Ag4TiS4", "space_group": "I-42m", "property": "band gap under pressure", "method": {"name": "r²SCAN, from cells of slightly less and more volume with the shape and atoms relaxed, at 0 K", "program": "dft", "known_error": "In our tests of r²SCAN on nine mostly stiff crystals without moments, the gap's dE/d ln V was on average 1.0 eV from the measured one and its dE/dP 7 meV per GPa, though a soft crystal's error per GPa can be many times that."}, "notes": ["The remaining notes are on the crystal's structure and ground state.", "r²SCAN puts Cu's and Ag's filled d levels too high, so such a compound's gap is typically 0.6 to 1.1 eV too narrow, and can close."], "caution": "Some of these results are doubtful; see the notes after them.", "structure": {"cell": {"a": 6.045, "c": 10.713}, "sites": [["Ag", "4c", 0, 0.5, 0], ["Ag", "4e", 0, 0, 0.2984], ["Ti", "2a", 0, 0, 0], ["S", "8i", 0.2179, 0.2179, 0.1268]], "relaxed_in": "r²SCAN", "starting_structure": "a calculated one, made by putting other elements into a structure from the Materials Project or the Crystallography Open Database and relaxing it with the learned potential PET-OMat"}, "values": {"gap_slope_with_pressure_meV_per_GPa": null, "gap_slope_with_log_volume_eV": null, "least_direct_gap_slope_with_log_volume_eV": null, "hydrostatic_bulk_modulus_GPa": null}, "ground_state": {"method": "r²SCAN", "program": "dft", "energy_above_hull_meV_per_atom": 7, "band_gap_eV": 1.42, "magnetic_order": "none"}, "notes_on_the_results": {"notes": ["Under pressure the structure rearranges, with atoms moving by up to 0.13 Å, so the numbers that follow may be far off, and don't count as results. With 2% less and more volume (steps of 0.02 in ln V), and the shape and atoms relaxed, the pressure changes by +0.51 and −0.73 GPa, which is a bulk modulus of 31.0 GPa. Each 1% of volume changes a by 0.00% and c by 1.01%. The r²SCAN gap changes by −77 meV when squeezed and by +54 meV when stretched. Those make no single slope. The squeezed side alone gives a dE/d ln V of 3.83 eV and the stretched side 2.71, and neither counts as a result. The least direct gap changes by −48 meV when squeezed and by +20 meV when stretched. Those make no single slope. The squeezed side alone gives a dE/d ln V of 2.42 eV and the stretched side 1.00, and neither counts as a result.", "A small strain leads to a lower energy, so the structure may be unstable, and these results are for it with its symmetry kept."]}, "run_times": {"this_property": ["r²SCAN relaxation in a fixed cell, 7 runs (9 atoms, 200 k-points): from 18 s (1 step) to 48 s (4 steps) on 4 vCPUs (AMD EPYC), summing to 4.2 min.", "r²SCAN single point with band energies, 3 runs (9 atoms, 75 k-points, bands at 38 k-points): 16 to 19 s each on 4 vCPUs (AMD EPYC), summing to 52 s.", "Together these used 20 vCPU-minutes."]}}